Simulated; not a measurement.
{"material": "I4/mcm Ni₂B(101) on Fm-3m TaN(100)", "family": "joints between two conductors", "design": {"substrate": "TaN Fm-3m", "film": "Ni2B", "fit": 1}, "method": "One abrupt interface between two stoichiometric slabs in vacuum, at 0 K, with the film strained to the substrate. Indices are on the axes of each space group's standard setting. Each crystal was relaxed beforehand in r²SCAN+rVV10 in VASP. The learned potential PET-MAD ranked its faces and endings, and with D3 chose the arrangement, and but for magnetic metals and some other magnets set the film's thinning and inner displacements and each slab's far face, which DFT holds as they are. r²SCAN+rVV10 in our DFT code (PAW, 480 eV, dipole correction) relaxed up to 6 Å on each side of the interface, and the same atoms of each slab alone, for up to three pairs of endings. The values are those of the pair with the highest work of separation less the cost of its two cuts, which is the potential's less what the bare slabs gain in DFT.", "check_against_measurements": {"summary": "The works were compared with published values for 30 pairs. The 6 pairs of solid elements, whose values rest on estimated surface energies, were 0.27 J/m² off (root mean square), but the 24 of a metal on a carbide, nitride or boride, mostly measured as liquid drops and then raised by 28% (the median by which the solid metals' calculated surface energies exceed their liquids' measured surface tensions), were 1.3 J/m² too high on average, and their differences hardly beat predicting none (1.15 against 1.26 J/m²). The work functions of 41 faces, nearly all of elements, were 0.31 eV off, and 0.11 eV too low on average. Works between other compounds, and the distance, are unchecked. About a fifth of the library was added after this comparison: most of its magnets, ordered alloys and semimetals, every crystal of over 24 atoms, and those with Pr, Nd or a noble gas.", "properties": {"work of separation": {"bar": "missed, with an error in a change of 1.18 J/m², against a bar of 0.45 and 1.44 for predicting no change", "least_change_taken_as_resolved": "1.45 J/m²"}, "contact potential": {"bar": "missed, with an error in a change of 0.41 eV, against a bar of 0.30 and 0.82 for predicting no change", "least_change_taken_as_resolved": "0.45 eV"}}}, "warnings": ["Nothing tests how far the two crystals would react in time, or whether this interface could be grown. Other faces, endings or oxygen contents can give very different values."], "substrate": {"formula": "TaN", "space_group": "Fm-3m", "lattice_lengths_A": [4.389, 4.389, 4.389], "face": "(100)", "cells_in_the_ending": 1, "outer_planes_before_relaxing": "TaN, TaN at 2.2 Å", "on_the_relaxed_bare_face": "each element's outermost atom lies at a depth of 0.0 Å for N and 0.4 Å for Ta", "bare_work_function_eV": 2.98}, "film": {"formula": "Ni2B", "space_group": "I4/mcm", "lattice_lengths_A": [4.922, 4.922, 4.195], "face": "(101)", "cells_in_the_ending": 1, "outer_planes_before_relaxing": "NiB, Ni at 0.5 Å, NiB at 1.7 Å, Ni at 2.1 Å", "on_the_relaxed_bare_face": "each element's outermost atom lies at a depth of 0.0 Å for Ni and 0.3 Å for B", "note": "The lattice lengths are the unstrained crystal's, and the bare levels the strained film's.", "bare_work_function_eV": 5.01}, "fit": "5 cells of Ni₂B(101) on 8 of TaN(100), with [10-1] along [011], in 77.0 Å² and 201 atoms; the film is strained by +0.9% and −4.0% in the plane and +2.0% along its normal", "values": {"work_of_separation_J_per_m2": 3.63, "shortest_distance_across_A": 2.02, "contact_potential_eV": 2.03}, "standard_errors": {}, "definitions": {"work_of_separation_J_per_m2": "The energy to part the interface into two relaxed slabs, with the film still strained.", "shortest_distance_across_A": "The shortest distance between an atom of the substrate and one of the film.", "contact_potential_eV": "The film's work function less the substrate's, on the bare faces that join."}, "search": ["the learned potential PET-MAD, with D3's dispersion, relaxed 32 placings, and has a work of separation of 3.40 J/m² for this one", "TaN ends, before relaxing and in one cell of its face, in TaN, TaN at 2.2 Å", "Ni₂B ends, before relaxing and in one cell of its face, in NiB, Ni at 0.5 Å, NiB at 1.7 Å, Ni at 2.1 Å"], "other_endings": [], "bonding": "shortest distance across 2.02 Å (Ni–N, the film's atom first); contacts within 1.17 times their covalent radii and 0.7 Å of both atoms' shortest: Ni–N 5.2 per nm² at 2.02–2.11 Å, B–Ta 9.1 per nm² at 2.25–2.63 Å, Ni–Ta 26.0 per nm² at 2.40–3.10 Å", "structure": {"cell_A": [[-6.206, 0.0, 0.0], [-3.103, -12.413, 0.0], [0.0, 0.0, 38.4]], "symbols": "Ta N Ta N Ta N Ta N Ta N Ta N Ta N Ta N Ta N Ta N Ta N Ta N Ta N Ta N Ta N Ta N Ta N Ta N Ta N Ta N Ta N Ta N Ta N Ta N Ta N Ta N Ta N Ta N Ta N Ta N Ta N Ta N Ta N Ta N Ta N Ta N Ta N Ta N Ta N Ta N Ta N Ta N Ta N Ta N Ta N Ta N Ta N Ta N Ni B Ni Ni B Ni Ni B Ni Ni B Ni Ni B Ni Ni B Ni Ni B Ni Ni B Ni Ni B Ni Ni B Ni Ni B Ni Ni B Ni Ni B Ni Ni B Ni Ni B Ni Ni B Ni Ni B Ni Ni B Ni Ni B Ni Ni B Ni Ni B Ni Ni B Ni Ni B Ni Ni B Ni Ni B Ni Ni B Ni Ni B Ni Ni B Ni Ni B Ni Ni B Ni Ni B Ni Ni B Ni Ni B Ni Ni B Ni Ni B Ni", "substrate_atoms": 96, "positions_from_the_learned_potential_A": [[-4.93, -7.86, 7.82], [-6.48, -9.41, 7.46], [-6.44, -9.39, 9.74], [-4.89, -7.83, 9.99], [-4.95, -7.85, 12.21], [-6.51, -9.4, 12.0], [-6.67, -9.4, 14.26], [-5.04, -7.92, 14.3], [-4.86, -7.77, 16.43], [-6.46, -9.38, 16.51], [-6.51, -9.39, 18.87], [-4.97, -7.79, 18.49], [-4.93, -4.76, 7.82], [-6.48, -6.31, 7.46], [-6.44, -6.28, 9.74], [-4.89, -4.73, 9.99], [-4.95, -4.74, 12.21], [-6.51, -6.3, 12.0], [-6.35, -6.11, 14.25], [-4.66, -4.71, 14.35], [-5.0, -4.69, 16.49], [-6.46, -6.35, 16.47], [-6.47, -6.32, 19.23], [-4.93, -4.75, 18.64], [-4.93, -1.66, 7.82], [-6.48, -3.2, 7.46], [-6.44, -3.18, 9.74], [-4.89, -1.63, 9.99], [-4.95, -1.64, 12.21], [-6.51, -3.2, 12.0], [-6.33, -3.28, 14.33], [-5.03, -1.47, 14.33], [-4.83, -1.68, 16.47], [-6.51, -3.06, 16.64], [-6.53, -3.12, 18.9], [-4.89, -1.58, 18.6], [-8.04, -7.86, 7.82], [-3.38, -9.41, 7.46], [-3.34, -9.39, 9.74], [-8.0, -7.83, 9.99], [-8.05, -7.85, 12.21], [-3.4, -9.4, 12.0], [-3.27, -9.29, 14.3], [-7.88, -7.64, 14.29], [-8.11, -7.89, 16.41], [-3.47, -9.38, 16.59], [-3.4, -9.31, 19.13], [-8.02, -7.84, 18.47], [-1.83, -4.76, 7.82], [-3.38, -6.31, 7.46], [-3.34, -6.28, 9.74], [-1.79, -4.73, 9.99], [-1.84, -4.74, 12.21], [-3.4, -6.3, 12.0], [-3.41, -6.4, 14.25], [-1.89, -4.7, 14.3], [-1.67, -4.74, 16.45], [-3.34, -6.2, 16.53], [-3.38, -6.36, 18.98], [-1.77, -4.81, 18.51], [-1.83, -1.66, 7.82], [-3.38, -3.2, 7.46], [-3.34, -3.18, 9.74], [-1.79, -1.63, 9.99], [-1.84, -1.64, 12.21], [-3.4, -3.2, 12.0], [-3.4, -3.01, 14.3], [-1.65, -1.75, 14.32], [-1.94, -1.52, 16.43], [-3.31, -3.25, 16.6], [-3.25, -3.22, 18.92], [-1.88, -1.57, 18.6], [-4.93, -10.96, 7.82], [-3.38, -0.1, 7.46], [-3.34, -0.08, 9.74], [-4.89, -10.94, 9.99], [-4.95, -10.95, 12.21], [-3.4, -0.09, 12.0], [-3.25, -0.12, 14.31], [-4.97, -10.73, 14.28], [-4.92, -11.02, 16.39], [-6.58, -12.39, 16.66], [-6.45, -12.28, 19.05], [-4.87, -10.88, 18.47], [-8.04, -10.96, 7.82], [-0.28, -0.1, 7.46], [-0.24, -0.08, 9.74], [-8.0, -10.94, 9.99], [-8.05, -10.95, 12.21], [-0.3, -0.09, 12.0], [-3.54, -12.41, 14.28], [-8.04, -11.08, 14.33], [-8.14, -10.84, 16.44], [-0.23, -0.13, 16.57], [-0.33, -0.08, 18.88], [-8.13, -10.91, 18.6], [-6.24, -11.36, 30.94], [-1.88, -0.59, 30.69], [-3.72, -1.49, 30.55], [-1.79, -2.26, 29.43], [-0.56, -0.57, 29.19], [-5.51, -12.18, 28.86], [-3.59, -1.44, 27.77], [-5.45, -0.61, 27.53], [-1.1, -1.44, 27.27], [-5.38, -12.17, 26.16], [-4.13, -0.58, 25.9], [-2.89, -2.24, 25.64], [-0.96, -1.43, 24.48], [-2.83, -0.62, 24.21], [-4.68, -1.44, 24.0], [-2.72, -2.2, 22.87], [-1.51, -0.56, 22.56], [-6.54, -12.26, 22.19], [-4.69, -1.59, 20.61], [-0.19, -0.54, 21.17], [-1.99, -1.46, 20.63], [-6.24, -1.43, 30.94], [-4.98, -3.08, 30.69], [-6.82, -3.97, 30.55], [-4.9, -4.74, 29.43], [-3.66, -3.06, 29.19], [-5.51, -2.25, 28.86], [-6.69, -3.92, 27.77], [-2.34, -3.09, 27.53], [-4.2, -3.92, 27.27], [-5.38, -2.24, 26.16], [-1.03, -3.07, 25.9], [-5.99, -4.73, 25.64], [-4.08, -3.89, 24.54], [-5.93, -3.06, 24.28], [-1.59, -3.88, 24.04], [-5.84, -4.64, 22.96], [-4.58, -3.03, 22.54], [-6.4, -2.23, 22.29], [-1.46, -3.91, 21.12], [-3.32, -3.1, 21.19], [-5.08, -4.09, 20.69], [-6.24, -6.39, 30.94], [-4.98, -8.04, 30.69], [-6.82, -8.93, 30.55], [-4.9, -9.71, 29.43], [-3.66, -8.02, 29.19], [-5.51, -7.21, 28.86], [-6.69, -8.88, 27.77], [-2.34, -8.05, 27.53], [-4.2, -8.88, 27.27], [-5.38, -7.21, 26.16], [-7.24, -8.03, 25.9], [-5.99, -9.69, 25.64], [-4.06, -8.91, 24.54], [-5.93, -8.08, 24.31], [-7.79, -8.92, 24.02], [-5.87, -9.74, 22.97], [-4.62, -8.04, 22.73], [-6.5, -7.28, 22.49], [-7.68, -8.86, 21.17], [-3.34, -7.98, 21.05], [-5.21, -8.83, 20.92], [-3.14, -3.91, 30.94], [-1.88, -5.56, 30.69], [-3.72, -6.45, 30.55], [-8.0, -7.23, 29.43], [-6.77, -5.54, 29.19], [-2.41, -4.73, 28.86], [-3.59, -6.4, 27.77], [-5.45, -5.57, 27.53], [-7.3, -6.4, 27.27], [-2.28, -4.73, 26.16], [-4.13, -5.55, 25.9], [-2.89, -7.21, 25.64], [-7.17, -6.39, 24.59], [-2.83, -5.56, 24.3], [-4.71, -6.38, 24.05], [-2.79, -7.23, 23.04], [-1.49, -5.51, 22.78], [-3.35, -4.73, 22.44], [-4.59, -6.43, 21.33], [-6.46, -5.59, 21.34], [-2.08, -6.37, 21.03], [-3.14, -8.88, 30.94], [-8.08, -10.52, 30.69], [-3.72, -11.42, 30.55], [-8.0, -12.19, 29.43], [-6.77, -10.5, 29.19], [-8.62, -9.7, 28.86], [-3.59, -11.37, 27.77], [-5.45, -10.54, 27.53], [-7.3, -11.37, 27.27], [-8.49, -9.69, 26.16], [-4.13, -10.52, 25.9], [-9.09, -12.17, 25.64], [-7.16, -11.4, 24.47], [-2.83, -10.55, 24.26], [-4.69, -11.41, 23.99], [-8.93, -12.14, 22.89], [-7.69, -10.52, 22.56], [-3.38, -9.71, 22.36], [-4.58, -11.4, 21.09], [-6.42, -10.52, 21.04], [-8.31, -11.23, 20.65]], "relaxed_positions_A": [[-4.93, -7.86, 7.82], [-6.48, -9.41, 7.46], [-6.44, -9.39, 9.74], [-4.89, -7.83, 9.99], [-4.95, -7.85, 12.21], [-6.51, -9.4, 12.0], [-6.82, -9.39, 14.24], [-5.12, -7.97, 14.29], [-4.85, -7.78, 16.38], [-6.49, -9.39, 16.45], [-6.54, -9.42, 18.86], [-5.0, -7.79, 18.46], [-4.93, -4.76, 7.82], [-6.48, -6.31, 7.46], [-6.44, -6.28, 9.74], [-4.89, -4.73, 9.99], [-4.95, -4.74, 12.21], [-6.51, -6.3, 12.0], [-6.27, -6.11, 14.23], [-4.51, -4.75, 14.33], [-4.95, -4.7, 16.45], [-6.44, -6.34, 16.45], [-6.48, -6.33, 19.18], [-4.89, -4.76, 18.61], [-4.93, -1.66, 7.82], [-6.48, -3.2, 7.46], [-6.44, -3.18, 9.74], [-4.89, -1.63, 9.99], [-4.95, -1.64, 12.21], [-6.51, -3.2, 12.0], [-6.25, -3.3, 14.32], [-5.0, -1.5, 14.32], [-4.73, -1.69, 16.44], [-6.44, -3.04, 16.61], [-6.48, -3.06, 18.83], [-4.84, -1.55, 18.57], [-8.04, -7.86, 7.82], [-3.38, -9.41, 7.46], [-3.34, -9.39, 9.74], [-8.0, -7.83, 9.99], [-8.05, -7.85, 12.21], [-3.4, -9.4, 12.0], [-3.5, -9.42, 14.23], [-7.73, -7.49, 14.3], [-8.16, -7.96, 16.34], [-3.5, -9.39, 16.74], [-3.42, -9.34, 19.08], [-8.02, -7.85, 18.42], [-1.83, -4.76, 7.82], [-3.38, -6.31, 7.46], [-3.34, -6.28, 9.74], [-1.79, -4.73, 9.99], [-1.84, -4.74, 12.21], [-3.4, -6.3, 12.0], [-3.36, -6.51, 14.26], [-1.83, -4.75, 14.28], [-1.58, -4.72, 16.41], [-3.31, -6.23, 16.49], [-3.38, -6.4, 19.0], [-1.75, -4.83, 18.48], [-1.83, -1.66, 7.82], [-3.38, -3.2, 7.46], [-3.34, -3.18, 9.74], [-1.79, -1.63, 9.99], [-1.84, -1.64, 12.21], [-3.4, -3.2, 12.0], [-3.29, -3.06, 14.26], [-1.49, -1.8, 14.3], [-1.91, -1.56, 16.37], [-3.26, -3.28, 16.57], [-3.19, -3.23, 18.87], [-1.89, -1.55, 18.58], [-4.93, -10.96, 7.82], [-3.38, -0.1, 7.46], [-3.34, -0.08, 9.74], [-4.89, -10.94, 9.99], [-4.95, -10.95, 12.21], [-3.4, -0.09, 12.0], [-3.22, -0.21, 14.28], [-5.18, -10.76, 14.27], [-4.89, -10.98, 16.37], [-6.54, -12.38, 16.58], [-6.46, -12.28, 19.05], [-4.92, -10.93, 18.46], [-8.04, -10.96, 7.82], [-0.28, -0.1, 7.46], [-0.24, -0.08, 9.74], [-8.0, -10.94, 9.99], [-8.05, -10.95, 12.21], [-0.3, -0.09, 12.0], [-3.47, -12.36, 14.27], [-7.85, -11.25, 14.31], [-8.2, -10.82, 16.35], [-0.23, -0.14, 16.54], [-0.3, -0.12, 18.84], [-8.09, -10.95, 18.55], [-6.22, -11.37, 30.91], [-1.86, -0.6, 30.66], [-3.7, -1.49, 30.52], [-1.77, -2.27, 29.4], [-0.54, -0.58, 29.16], [-5.49, -12.19, 28.83], [-3.57, -1.44, 27.74], [-5.43, -0.62, 27.5], [-1.08, -1.44, 27.24], [-5.36, -12.18, 26.13], [-4.12, -0.59, 25.87], [-2.87, -2.25, 25.61], [-0.95, -1.44, 24.45], [-2.82, -0.62, 24.21], [-4.67, -1.46, 23.96], [-2.71, -2.22, 22.84], [-1.49, -0.57, 22.53], [-6.52, -12.26, 22.16], [-4.65, -1.59, 20.61], [-0.17, -0.57, 21.15], [-1.98, -1.47, 20.6], [-6.22, -1.44, 30.91], [-4.96, -3.08, 30.66], [-6.8, -3.98, 30.52], [-4.88, -4.75, 29.4], [-3.64, -3.07, 29.16], [-5.49, -2.26, 28.83], [-6.67, -3.93, 27.74], [-2.33, -3.1, 27.5], [-4.18, -3.93, 27.24], [-5.36, -2.25, 26.13], [-1.01, -3.08, 25.87], [-5.97, -4.74, 25.61], [-4.06, -3.91, 24.5], [-5.92, -3.07, 24.27], [-1.56, -3.9, 24.0], [-5.8, -4.64, 22.9], [-4.55, -3.04, 22.51], [-6.4, -2.26, 22.26], [-1.43, -3.96, 21.01], [-3.28, -3.11, 21.16], [-5.05, -4.12, 20.61], [-6.22, -6.4, 30.91], [-4.96, -8.05, 30.66], [-6.8, -8.94, 30.52], [-4.88, -9.72, 29.4], [-3.64, -8.03, 29.16], [-5.49, -7.22, 28.83], [-6.67, -8.89, 27.74], [-2.33, -8.06, 27.5], [-4.18, -8.89, 27.24], [-5.36, -7.22, 26.13], [-7.22, -8.04, 25.87], [-5.97, -9.7, 25.61], [-4.04, -8.92, 24.5], [-5.92, -8.08, 24.29], [-7.78, -8.93, 23.99], [-5.86, -9.75, 22.92], [-4.6, -8.05, 22.69], [-6.48, -7.3, 22.47], [-7.68, -8.88, 21.12], [-3.33, -8.01, 21.03], [-5.22, -8.83, 20.86], [-3.12, -3.92, 30.91], [-1.86, -5.57, 30.66], [-3.7, -6.46, 30.52], [-7.98, -7.23, 29.4], [-6.75, -5.55, 29.16], [-2.39, -4.74, 28.83], [-3.57, -6.41, 27.74], [-5.43, -5.58, 27.5], [-7.28, -6.41, 27.24], [-2.26, -4.74, 26.13], [-4.12, -5.56, 25.87], [-2.87, -7.22, 25.61], [-7.16, -6.4, 24.55], [-2.81, -5.57, 24.27], [-4.7, -6.38, 24.01], [-2.78, -7.23, 23.0], [-1.46, -5.53, 22.74], [-3.32, -4.75, 22.38], [-4.59, -6.45, 21.29], [-6.44, -5.6, 21.31], [-2.04, -6.43, 20.99], [-3.12, -8.88, 30.91], [-8.06, -10.53, 30.66], [-3.7, -11.42, 30.52], [-7.98, -12.2, 29.4], [-6.75, -10.51, 29.16], [-8.6, -9.71, 28.83], [-3.57, -11.37, 27.74], [-5.43, -10.55, 27.5], [-7.28, -11.37, 27.24], [-8.47, -9.7, 26.13], [-4.12, -10.52, 25.87], [-9.07, -12.18, 25.61], [-7.14, -11.4, 24.43], [-2.82, -10.56, 24.23], [-4.67, -11.42, 23.96], [-8.92, -12.16, 22.86], [-7.69, -10.52, 22.54], [-3.38, -9.73, 22.32], [-4.56, -11.42, 21.05], [-6.41, -10.52, 21.01], [-8.33, -11.25, 20.63]], "largest_force_eV_per_A": 0.049}, "run_times": ["structure search with the learned potential PET-MAD and D3 (201 atoms): 425 s on 16 vCPUs (AMD EPYC).", "r²SCAN+rVV10 relaxation of a slab in our DFT code, 4 runs (96 to 201 atoms): 208 to 3,742 s each on 16 vCPUs (AMD EPYC, Intel Xeon).", "r²SCAN+rVV10 single point of a slab in our DFT code (201 atoms): 757 s on 60 vCPUs (Intel Xeon).", "r²SCAN+rVV10 single point of a slab in our DFT code, 2 runs (96 to 105 atoms): 175 to 237 s each on 16 vCPUs (AMD EPYC)."]}